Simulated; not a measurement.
{"formula": "MnSO3", "space_group": "R-3", "property": "relaxed structure and formation energy", "method": {"name": "r²SCAN+U (U = 1.7 eV on Mn)", "program": "dft", "known_error": "On oxides and halides with a U in our tests, it missed measured formation enthalpies by 0.03 eV per atom and volumes by 1% on average. Its competing phases and elements may have used any of our builds. Put on one zero, their energies agreed within 0.13 meV per atom in nine of ten, but about one magnetic run in fifty ended in another state."}, "notes": ["A learned potential took the relaxation's first steps, and DFT finished it. No distortion of lower symmetry was looked for, except any that an order of spins or orbitals brings, so the crystal may be unstable against one.", "The hull is built from a list of measured and predicted phases of these elements, in the same method. Most of those were relaxed by a learned potential and then loosely by DFT, which in a few left the potential's cell as it was.", "The energies of the metals with a U, and of O₂, F₂ and Cl₂, each have a shift that is fitted to measured formation enthalpies.", "A label such as O1 counts that element's sites, in the structure's order.", "The formation energy is relative to Mn's fitted energy, orthorhombic S₈ and O₂'s fitted energy.", "Its gap is called direct or indirect in the zone of the magnetic cell, which is twice as large as the crystal's primitive cell and folds its bands.", "In our tests on oxides of divalent Mn or Ni, the gap in r²SCAN with a U was mostly too narrow, by up to 1.8 eV.", "r²SCAN+U can choose the wrong magnetic order, or give one to a crystal that really has none."], "structure": {"cell": {"a": 12.96, "c": 8.009}, "sites": [["Mn", "18f", 0.0458, 0.2704, 0.0895], ["S", "18f", 0.0148, 0.1707, 0.6951], ["O", "18f", 0.0136, 0.7335, 0.3664], ["O", "18f", 0.0343, 0.8548, 0.1243], ["O", "18f", 0.0897, 0.8488, 0.7211]], "relaxed_in": "r²SCAN+U (U = 1.7 eV on Mn)", "before_relaxation": {"source": "a measured one from the Crystallography Open Database", "space_group": "R-3", "cell": {"a": 12.902, "c": 8.001}, "sites": [["Mn", "18f", 0.0456, 0.2705, 0.0891], ["S", "18f", 0.0132, 0.1719, 0.6968], ["O", "18f", 0.0142, 0.7346, 0.3668], ["O", "18f", 0.0342, 0.8554, 0.1253], ["O", "18f", 0.0893, 0.8483, 0.7208]]}}, "values": {"formation_energy_eV_per_atom": -1.685, "energy_above_hull_meV_per_atom": 89, "band_gap_eV": 4.45, "gap_is_direct": true, "least_direct_gap_eV": 4.45, "density_g_per_cm3": 3.46, "volume_Å3_per_atom": 12.94, "magnetic_order": "antiferromagnetic", "kind_of_order_is_decided_in_this_method": true, "net_moment_μB_per_formula_unit": 0.0, "dimensions_of_bonding": 3, "is_polar": false, "nearest_neighbours_Å": {"S–O": 1.54, "Mn–O": 2.15}, "neighbours": {"Mn": "6 O at 2.15 to 2.25 Å [MnO₆ octahedron, angles 75 to 112°]", "S": "3 O (1 at 1.54 and 2 at 1.55 Å)", "O1": "1 S at 1.54 Å and 2 Mn at 2.19 and 2.21 Å", "O2": "1 S at 1.55 Å and 2 Mn at 2.15 and 2.23 Å", "O3": "1 S at 1.55 Å and 2 Mn at 2.22 and 2.25 Å"}, "shortest_distances_of_other_pairs_Å": {"Mn–Mn": 3.41}, "lowest_mixture_of_other_formulas": [{"formula": "MnSO4", "space_group": "Cmcm", "share_of_atoms": 0.9, "formation_energy_eV_per_atom": -1.848, "structure_is_from": "the Materials Project"}, {"formula": "MnS", "space_group": "F-43m", "share_of_atoms": 0.1, "formation_energy_eV_per_atom": -1.114, "structure_is_from": "the Materials Project"}], "energy_above_that_mixture_meV_per_atom": 89}, "measured": ["Measured at an unlisted temperature: a = 12.902 Å and c = 8.001 Å (Magnusson and Johansson, Acta Crystallographica B 37, 1400, 1981; COD 2106384). The relaxed volume is 1.0% larger. In the measured cell, the relaxed fractional coordinates put every atom within 0.04 Å of its measured place.", "Measured on MnSO3 (phase not stated): density 4 g/cm³ (298 K).", "Measured: volume 12.82 Å³/atom (diffraction)."], "notes_on_the_results": {"notes": ["Through its 6 O, Mn shares edges with 2 Mn, and corners with 2 Mn (Mn–O–Mn 108°) and 6 S. Through its 3 O, S shares corners with 6 Mn.", "The MnS in the mixture lies 29 meV per atom below its usual form, which is in space group Fm-3m (COD 9008675).", "Another structure of this formula, a measured one (COD 2107074) in space group P2_1/c, lies 4 meV per atom above the crystal, which counts as a tie, and its volume is about 5% larger.", "The relaxed crystal is itself among the listed phases, and the Materials Project or the COD lists a sample in its space group.", "Occupations of the d shells' natural orbitals, out of 1 for each spin, with U = 1.7 eV on Mn: Mn, majority 1.00 × 3, 0.99 × 2 and minority 0.08, 0.07, 0.03, 0.02 × 2."]}, "run_times": {"relaxation_and_ground_state": ["The learned potential PET-OMat, first guess at the structure, which DFT may not use (30 atoms): 12 s on 4 vCPUs (AMD EPYC).", "r²SCAN+U single point, 3 runs (30 atoms, 3×3×3 k-mesh, spin-polarised): from 10 s to 24 s (both of those: light settings) on 4 vCPUs (AMD EPYC), summing to 52 s.", "r²SCAN+U single point, 15 runs (spin-polarised): from 5 s (30 atoms, 3×3×3 k-mesh, light settings) to 20 s (60 atoms, 54 k-points) on 16 vCPUs (AMD EPYC), summing to 3.2 min.", "r²SCAN+U relaxation (30 atoms, 3×3×3 k-mesh, spin-polarised, 6 steps): 11 s on 16 vCPUs (AMD EPYC).", "r²SCAN+U single point with band energies, 2 runs (60 atoms, 54 k-points, spin-polarised): 73 s (bands at 40 k-points) and 80 s (bands at 52 k-points) on 16 vCPUs (AMD EPYC).", "Together these used 99 vCPU-minutes."]}}